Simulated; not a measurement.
{"formula": "LiNd2FeO6", "space_group": "R-3", "property": "band gap", "method": {"name": "HSE06, without phonons or spin–orbit coupling", "program": "our DFT code", "known_error": "In our tests on 44 magnetic insulators of 3d metals, HSE06 missed the measured gap, mostly an edge of absorption, by 0.7 eV on average, and was usually too wide."}, "notes": ["Whether the gap is direct is judged in the zone of the magnetic cell, which is twice as large as the crystal's primitive cell and folds its bands.", "Real 4f levels can lie within the gap, and absorb light below it.", "Excitations within a partly filled d shell can absorb light far below this gap.", "The remaining notes are on the crystal's structure and ground state.", "Nd is calculated as trivalent, with its 4f electrons held in the core, so their moment and levels are left out. Its PAW file is pslibrary's, regenerated with an added f projector that was set by agreement with VASP.", "r²SCAN+U can choose the wrong magnetic order, or give one to a crystal that really has none."], "structure": {"cell": {"a": 5.435, "c": 12.822}, "sites": [["Li", "3a", 0, 0, 0], ["Nd", "6c", 0, 0, 0.2499], ["Fe", "3b", 0, 0, 0.5], ["O", "18f", 0.0184, 0.4476, 0.2482]], "relaxed_in": "r²SCAN+U (U = 2.5 eV on Fe)", "starting_structure": "a guess, made by putting other elements into another crystal's structure, and relaxing or resizing it with learned potentials"}, "values": {"band_gap_eV": 2.66, "gap_type": "indirect", "least_direct_gap_eV": 2.76, "sizes_of_the_largest_moments_within_atomic_spheres_μB": {"Fe": 2.67}}, "ground_state": {"method": "r²SCAN+U", "program": "our DFT code", "energy_above_hull_meV_per_atom": 0, "band_gap_eV": 1.74, "magnetic_order_without_4f_moments": "antiferromagnetic"}, "run_times": {"this_property": ["Our DFT code, HSE06 single point with band energies (20 atoms, 32 k-points, bands at 1 k-point, spin-polarised): 5.0 min on 16 vCPUs (Intel Xeon)."]}}